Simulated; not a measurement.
{"formula": "NbVNi4", "space_group": "C2/m", "property": "Bader charges", "method": {"name": "r²SCAN, with Bader's analysis of the density", "program": "our DFT code", "known_error": "In our tests on over 100 crystals, our DFT code's and VASP's mean charges of an element differed by 0.01 e in the median, and by about 0.3 e at most, in perchlorates, where our DFT code's match a calculation with all the electrons."}, "notes": ["A Bader charge is not an oxidation state: in a salt it's usually smaller, and in an alloy it also counts how the atoms share the space.", "Our own script averages the atoms' charges, and gives any maximum of the density on a bond between two like atoms of a non-metal or metalloid to those atoms.", "Electrons between the atoms, as in an electride, count as an atom's unless the density has a maximum there."], "caution": "The crystal's structure or ground state is in some doubt; see the notes after the results.", "values": {"mean_charges_e": {"Nb": 1.07, "V": 0.99, "Ni": -0.51}, "mean_basin_volumes_Å3": {"Nb": 12.8, "V": 9.8, "Ni": 12.3}}, "structure": {"cell": {"a": 8.153, "b": 3.528, "c": 5.292, "beta": 108.86}, "sites": [["Nb", "2a", 0, 0, 0], ["V", "2c", 0, 0, 0.5], ["Ni", "4i", 0.328, 0, 0.6566], ["Ni", "4i", 0.3329, 0, 0.1756]], "relaxed_in": "r²SCAN", "starting_structure": "a calculated one from the Alexandria database"}, "ground_state": {"method": "r²SCAN", "program": "our DFT code", "energy_above_hull_meV_per_atom": 45, "magnetic_order": "antiferromagnetic"}, "notes_on_the_results": {"notes": ["The remaining notes are on the crystal's structure and ground state.", "Only some starts reach its moments, and DFT often gives such a metal moments that the real one lacks, so this one's may not be real."]}, "run_times": {"this_property": ["Our DFT code, r²SCAN single point with Bader charges (12 atoms, 768 k-points, spin-polarised): 2.4 min on 16 vCPUs (AMD EPYC)."]}}